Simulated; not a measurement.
{"formula": "Zn2SnSe4", "space_group": "I-42m", "property": "large polarons", "method": {"name": "r²SCAN+rVV10, by Fröhlich's model and Feynman's solution of it, from the band masses, the Born charges and the vibrations at Γ, with the response to a field in r²SCAN", "program": "dft", "known_error": "In our tests on six simple semiconductors and halides, the electrons' coupling lay within 20% of the value that follows from measurements in five (listed by Devreese, arXiv:cond-mat/0004497) and was half of it in CuCl (whose measured phonon we took from memory), and holes, edges of d or f bands and compounds of Pb, Bi or Po weren't tested."}, "notes": ["Spin–orbit coupling is left out. Where an edge is made of the levels of Sn or Se, other than s levels, it can change that carrier's mass severalfold, and the other values change with the mass.", "Masses are in electron masses, at the polar phonons' energy from each band edge, and α is the Fröhlich coupling. The model leaves out short-range forces, which can trap a carrier whatever its α.", "The remaining notes are on the crystal's structure and ground state.", "The gap in r²SCAN+rVV10 is typically 20 to 30% too narrow, by our tests.", "With spin–orbit coupling a gap in r²SCAN+rVV10 is usually too narrow, so it needn't be nearer the real one than the gap without."], "caution": "Some of these results are doubtful; see the notes after them.", "structure": {"cell": {"a": 5.627, "c": 11.143}, "sites": [["Zn", "4d", 0, 0.5, 0.25], ["Sn", "2a", 0, 0, 0], ["Se", "8i", 0.229, 0.229, 0.378]], "relaxed_in": "r²SCAN+rVV10", "starting_structure": "a calculated one, made by putting other elements into a structure from the Materials Project or the Crystallography Open Database and relaxing it with the learned potential PET-OMat"}, "values": {"electron_frohlich_coupling": 0.382, "electron_polaron_binding_meV": 10, "electron_polaron_mass_m_e": 0.19, "hole_frohlich_coupling": 0.789, "hole_polaron_binding_meV": 21, "hole_polaron_mass_m_e": 0.83, "mean_longitudinal_polar_phonon_meV": 27}, "ground_state": {"method": "r²SCAN+rVV10", "program": "dft", "energy_above_hull_meV_per_atom": 25, "magnetic_order": "none"}, "notes_on_the_results": {"notes": ["ε∞ is 7.13 and ε₀ is 9.97, and 1/ε∞ − 1/ε₀, as a mean over directions, is 0.0398. The longitudinal polar modes that screen most lie between 15 and 31 meV.", "Electrons, at Γ: the conductivity mass is 0.18, and α uses ⟨√m⟩² = 0.18. Summed over the polar modes, α is 0.38, and with a mean phonon of 27 meV the length √(ħ/2mω) is 28.4 Å. The polaron is bound by 10.3 meV, and its mass is 0.19.", "Holes, at Γ: the conductivity mass is 0.72, and α uses ⟨√m⟩² = 0.77. Summed over the polar modes, α is 0.79, and with a mean phonon of 27 meV the length √(ħ/2mω) is 13.6 Å. The polaron is bound by 21.5 meV, and its mass is 0.83. By direction and band, the masses run from about 0.17 to 2.2 or more, so one mass stands for them only roughly. The band is no ellipsoid, and by a rough estimate its warping could change the polaron's mass by a tenth to a fifth.", "Each band within 0.12 eV of an edge is calculated out to 0.4 Å⁻¹ from it, and interpolated smoothly between the calculated directions. The conductivity mass is from the carriers' mean squared speed in those bands, by Boltzmann's weights. Their kT is set to two fifths of the phonons' energy, so that a parabolic band's current would be carried at that energy.", "For the coupling and the range of masses, a band is taken as a parabola in each direction, which understates α and the polaron's mass where it flattens further out. Where it doesn't reach the phonons' energy, the parabola is fitted where it comes nearest to that, and is rough. In the coupling, a split-off band counts by its Boltzmann factor at 300 K, or is left out if it's over 0.04 eV away and flat in some direction. A polaron's mass is the conductivity mass times the factor that Feynman's whole solution gives for the ellipsoid that best fits its band.", "With so narrow a calculated gap, ε∞ and a light band's mass can be far off, and the polarons' values with them."]}, "run_times": {"this_property": ["r²SCAN+rVV10 finite-difference Γ-point phonons with their ground state (7 atoms, 147 k-points): 63 s on 16 vCPUs (Intel Xeon).", "r²SCAN DFPT permittivity and Born charges with their ground state (7 atoms, 147 k-points, further k-points of its own for the field's response): 22 s on 16 vCPUs (AMD EPYC).", "r²SCAN+rVV10 single point with band energies, 2 runs (7 atoms, 75 k-points): 10 s (bands at 5 k-points) and 24 s (bands at 49 k-points) on 4 vCPUs (Intel Xeon).", "r²SCAN+rVV10 single point with band energies (7 atoms, 75 k-points, bands at 169 k-points): 43 s on 4 vCPUs (Intel Xeon).", "Together these used 28 vCPU-minutes."]}}